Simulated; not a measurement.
{"formula": "C30H30N6O4", "space_group": "P-1", "property": "electric field gradients and quadrupole couplings", "method": {"name": "r²SCAN+rVV10", "program": "dft", "known_error": "In our tests on 74 crystals, 83 quadrupole couplings of various elements lay typically 10% from the measured ones, and within 25% four times in five, though small ones can be far off."}, "notes": ["The gradients are for atoms at rest. Vzz is the tensor's principal value of largest size. A coupling is the size of eQVzz/h, for the isotope's tabulated quadrupole moment Q (Stone, IAEA, INDC(NDS)-0833, 2021). A site's number counts its element's sites in the structure's order.", "Our tests had no ²H, and no ¹⁴N in a molecule. Where water or a CH₃, NH₃ or NH₄ group turns, a measured coupling is an average, and can be far smaller."], "caution": "Some of these results are doubtful; see the notes after them.", "structure": {"cell": {"a": 6.784, "b": 7.809, "c": 12.183, "alpha": 89.71, "beta": 83.68, "gamma": 74.69}, "sites": [["C", "2i", 0.0174, 0.0101, 0.4418], ["C", "2i", 0.032, 0.6349, 0.8865], ["C", "2i", 0.0446, 0.8142, 0.6021], ["C", "2i", 0.0773, 0.6198, 0.7622], ["C", "2i", 0.1116, 0.8603, 0.3723], ["C", "2i", 0.1357, 0.6694, 0.5298], ["C", "2i", 0.1673, 0.6937, 0.4166], ["C", "2i", 0.2379, 0.6863, 0.0211], ["C", "2i", 0.3135, 0.0491, 0.8031], ["C", "2i", 0.3537, 0.8121, 0.0566], ["C", "2i", 0.4011, 0.1378, 0.5761], ["C", "2i", 0.4371, 0.1767, 0.468], ["C", "2i", 0.4249, 0.9184, 0.724], ["C", "2i", 0.4623, 0.9593, 0.6123], ["C", "2i", 0.4942, 0.2538, 0.2384], ["H", "2i", -0.0054, 0.5288, 0.7326], ["H", "2i", 0.0631, 0.1053, 0.2366], ["H", "2i", 0.0921, 0.5025, 0.9181], ["H", "2i", 0.134, 0.3219, 0.0885], ["H", "2i", 0.1394, 0.8725, 0.2837], ["H", "2i", 0.1312, 0.6644, 0.0904], ["H", "2i", 0.1329, 0.0343, 0.0519], ["H", "2i", 0.1788, 0.5371, 0.5621], ["H", "2i", 0.2391, 0.5805, 0.3616], ["H", "2i", 0.2423, 0.5602, 0.74], ["H", "2i", 0.3473, 0.5588, -0.0046], ["H", "2i", 0.3247, 0.2425, 0.6365], ["H", "2i", 0.3907, 0.3128, 0.4417], ["H", "2i", 0.447, 0.7476, 0.1201], ["H", "2i", 0.458, 0.8397, 0.9875], ["O", "2i", 0.1283, 0.7573, 0.9306], ["O", "2i", 0.2235, 0.9743, 0.1048], ["N", "2i", 0.0164, 0.7912, 0.7123], ["N", "2i", 0.2223, 0.16, 0.8663], ["N", "2i", 0.4228, 0.3973, 0.2107]], "relaxed_in": "r²SCAN+rVV10", "starting_structure": "a measured one from the Crystallography Open Database"}, "values": {"sites": {"C1": {"Vzz_1e21_V_per_m2": 2.03, "asymmetry": 0.4}, "C2": {"Vzz_1e21_V_per_m2": 3.92, "asymmetry": 0.29}, "C3": {"Vzz_1e21_V_per_m2": -2.67, "asymmetry": 0.83}, "C4": {"Vzz_1e21_V_per_m2": 2.86, "asymmetry": 0.08}, "C5": {"Vzz_1e21_V_per_m2": 2.48, "asymmetry": 0.23}, "C6": {"Vzz_1e21_V_per_m2": 1.8, "asymmetry": 0.4}, "C7": {"Vzz_1e21_V_per_m2": 3.21, "asymmetry": 0.08}, "C8": {"Vzz_1e21_V_per_m2": 4.12, "asymmetry": 0.08}, "C9": {"Vzz_1e21_V_per_m2": -3.32, "asymmetry": 0.13}, "C10": {"Vzz_1e21_V_per_m2": 3.95, "asymmetry": 0.18}, "C11": {"Vzz_1e21_V_per_m2": 2.81, "asymmetry": 0.41}, "C12": {"Vzz_1e21_V_per_m2": 2.69, "asymmetry": 0.41}, "C13": {"Vzz_1e21_V_per_m2": 1.47, "asymmetry": 0.46}, "C14": {"Vzz_1e21_V_per_m2": 3.2, "asymmetry": 0.28}, "C15": {"Vzz_1e21_V_per_m2": -3.39, "asymmetry": 0.09}, "H1": {"Vzz_1e21_V_per_m2": 2.62, "asymmetry": 0.06, "isotope": "2H", "quadrupole_coupling_size_MHz": 0.181, "highest_NQR_line_MHz": 0.138}, "H2": {"Vzz_1e21_V_per_m2": 3.23, "asymmetry": 0.23, "isotope": "2H", "quadrupole_coupling_size_MHz": 0.223, "highest_NQR_line_MHz": 0.18}, "H3": {"Vzz_1e21_V_per_m2": 2.63, "asymmetry": 0.08, "isotope": "2H", "quadrupole_coupling_size_MHz": 0.182, "highest_NQR_line_MHz": 0.14}, "H4": {"Vzz_1e21_V_per_m2": 2.62, "asymmetry": 0.06, "isotope": "2H", "quadrupole_coupling_size_MHz": 0.181, "highest_NQR_line_MHz": 0.139}, "H5": {"Vzz_1e21_V_per_m2": 2.81, "asymmetry": 0.11, "isotope": "2H", "quadrupole_coupling_size_MHz": 0.194, "highest_NQR_line_MHz": 0.151}, "H6": {"Vzz_1e21_V_per_m2": 2.66, "asymmetry": 0.07, "isotope": "2H", "quadrupole_coupling_size_MHz": 0.184, "highest_NQR_line_MHz": 0.141}, "H7": {"Vzz_1e21_V_per_m2": 3.91, "asymmetry": 0.15, "isotope": "2H", "quadrupole_coupling_size_MHz": 0.27, "highest_NQR_line_MHz": 0.212}, "H8": {"Vzz_1e21_V_per_m2": 2.95, "asymmetry": 0.1, "isotope": "2H", "quadrupole_coupling_size_MHz": 0.204, "highest_NQR_line_MHz": 0.158}, "H9": {"Vzz_1e21_V_per_m2": 2.82, "asymmetry": 0.06, "isotope": "2H", "quadrupole_coupling_size_MHz": 0.195, "highest_NQR_line_MHz": 0.149}, "H10": {"Vzz_1e21_V_per_m2": 2.61, "asymmetry": 0.06, "isotope": "2H", "quadrupole_coupling_size_MHz": 0.18, "highest_NQR_line_MHz": 0.138}, "H11": {"Vzz_1e21_V_per_m2": 2.66, "asymmetry": 0.08, "isotope": "2H", "quadrupole_coupling_size_MHz": 0.184, "highest_NQR_line_MHz": 0.141}, "H12": {"Vzz_1e21_V_per_m2": 2.85, "asymmetry": 0.09, "isotope": "2H", "quadrupole_coupling_size_MHz": 0.197, "highest_NQR_line_MHz": 0.152}, "H13": {"Vzz_1e21_V_per_m2": 2.88, "asymmetry": 0.09, "isotope": "2H", "quadrupole_coupling_size_MHz": 0.199, "highest_NQR_line_MHz": 0.153}, "H14": {"Vzz_1e21_V_per_m2": 2.72, "asymmetry": 0.09, "isotope": "2H", "quadrupole_coupling_size_MHz": 0.188, "highest_NQR_line_MHz": 0.145}, "H15": {"Vzz_1e21_V_per_m2": 2.64, "asymmetry": 0.07, "isotope": "2H", "quadrupole_coupling_size_MHz": 0.183, "highest_NQR_line_MHz": 0.14}, "O1": {"Vzz_1e21_V_per_m2": -18.6, "asymmetry": 0.91, "isotope": "17O", "quadrupole_coupling_size_MHz": 11.5, "highest_NQR_line_MHz": 3.09}, "O2": {"Vzz_1e21_V_per_m2": -17.1, "asymmetry": 0.85, "isotope": "17O", "quadrupole_coupling_size_MHz": 10.6, "highest_NQR_line_MHz": 2.87}, "N1": {"Vzz_1e21_V_per_m2": -7.58, "asymmetry": 0.32, "Vzz_axis": "at 89° to the line to its nearest atom, an H", "isotope": "14N", "quadrupole_coupling_size_MHz": 3.74, "highest_NQR_line_MHz": 3.11}, "N2": {"Vzz_1e21_V_per_m2": -7.72, "asymmetry": 0.33, "Vzz_axis": "towards a neighbouring C", "isotope": "14N", "quadrupole_coupling_size_MHz": 3.82, "highest_NQR_line_MHz": 3.18}, "N3": {"Vzz_1e21_V_per_m2": -7.67, "asymmetry": 0.3, "Vzz_axis": "towards a neighbouring C", "isotope": "14N", "quadrupole_coupling_size_MHz": 3.79, "highest_NQR_line_MHz": 3.13}}}, "ground_state": {"method": "r²SCAN+rVV10", "program": "dft", "energy_above_hull_meV_per_atom": 257, "magnetic_order": "none"}, "notes_on_the_results": {"notes": ["By Löwdin's projections, N1's p orbital along the axis of Vzz holds 1.60 electrons, and the two across it 1.23 each on average; N2's p orbital along the axis of Vzz holds 1.48 electrons, and the two across it 1.11 each on average; N3's p orbital along the axis of Vzz holds 1.48 electrons, and the two across it 1.12 each on average. These counts move charge from anions to cations, so they compare only between sites with like neighbours, and to about 0.03 electron. In our tests such counts followed large changes of a gradient, but not always those of about 10%.", "Where the asymmetry is near 1, Vzz's sign and axis say little.", "The remaining notes are on the crystal's structure and ground state.", "Its volume ends 5% smaller than in the measured structure from which it began. The calculation leaves out thermal and zero-point expansion.", "In r²SCAN+rVV10, a gap as narrow as this crystal's is often half the real one, or less."]}, "run_times": {"this_property": ["r²SCAN+rVV10 single point with electric field gradients (70 atoms, 80 k-points): 20 s on 16 vCPUs (AMD EPYC).", "r²SCAN+rVV10 single point (70 atoms, 80 k-points): 89 s on 16 vCPUs (Intel Xeon).", "Together these used 29 vCPU-minutes."]}}